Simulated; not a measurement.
{"formula": "CaSnTeO6", "space_group": "P312", "property": "lattice thermal conductivity", "of": {"temperature_K": 300}, "method": {"name": "the phonons' Boltzmann equation with three-phonon, four-phonon and isotope scattering, and wave-like tunnelling between branches, on forces from r²SCAN", "program": "The DFT code, phono3py 4.13 and FourPhonon 1.3, with our own scripts for the force constants", "known_error": "In our test of r²SCAN near 300 K on 44 crystals that are bonded in three dimensions, it lay typically 13% above single crystals' measured values and 50% above polycrystals', and one in ten was off by a factor of 2."}, "notes": ["The crystal is taken as perfectly ordered, and any mixing of its elements on one kind of site, as in a solid solution, would usually lower the conductivity, and greatly if their masses differ widely.", "The conductivity is a mean over directions, for the perfect lattice as it is at 0 K, whether or not that survives to this temperature.", "The force constants were fitted to the forces in 158 randomly displaced supercells, with Born charges found by perturbation theory with r²SCAN.", "The strongest bonds set the cubic forces' share, which says little of a loosely held atom.", "The carriers' medians are weighted by the heat that each mode carries, and that of the free path needn't be the product of the other two. These medians follow whichever modes still carry the heat, so more scattering can raise them.", "The carriers' speed along a direction is only its part that way, and the figures that name no direction are of the mean.", "Branches are counted from the lowest at each wavevector.", "The phonons' mesh has 1,331 wavevectors, and a listed mode's share of the heat is that of all its equivalent wavevectors together. The modes nearest Γ also stand for the longer waves that the mesh misses, so their shares, and those of the lowest frequencies, depend on the mesh.", "Tunnelling between branches is in the conductivity, and is left out of the shares of the heat and of the medians.", "The grains' walls are taken to scatter every phonon. The values by axis within one grain have the bulk crystal's tunnelling.", "Wavevectors q are in the reciprocal axes of the conventional cell.", "The values leave out spin–orbit coupling.", "The remaining notes are on the crystal's structure and ground state.", "The gap in r²SCAN is typically 20 to 30% too narrow, by our tests."], "structure": {"cell": {"a": 5.282, "c": 5.007}, "sites": [["Ca", "1a", 0, 0, 0], ["Sn", "1d", "1/3", "2/3", 0.5], ["Te", "1f", "2/3", "1/3", 0.5], ["O", "6l", 0.3762, 0.0187, 0.7169]], "relaxed_in": "r²SCAN", "starting_structure": "a calculated one, made by putting other elements into a structure from the Materials Project or the Crystallography Open Database and relaxing it with the learned potential PET-OMat"}, "values": {"conductivity_W_per_m_K": 10, "conductivity_by_axis_W_per_m_K": {"a": 13, "b": 13, "c": 5.2}, "isotopically_pure_conductivity_W_per_m_K": 10, "conductivity_in_100_nm_grains_W_per_m_K": 6.4, "conductivity_by_axis_within_one_100_nm_grain_W_per_m_K": {"a": 7.9, "b": 7.9, "c": 3.4}, "frequency_below_which_heat_is_carried_in_100_nm_grains_cm-1": {"50%": 92, "90%": 220}, "percent_of_heat_by_the_lowest_three_branches_in_100_nm_grains": 68, "lattice_thermal_diffusivity_mm2_per_s": 4.5, "isochoric_heat_capacity_MJ_per_m3_K": 2.27, "heat_carriers": {"median_free_path_nm": 41, "median_speed_km_per_s": 3.0, "median_lifetime_ps": 13, "percent_of_heat_capacity_that_carries_half_the_heat": 1.7}, "heat_carriers_along_the_best_direction": {"median_speed_km_per_s": 2.6, "median_lifetime_ps": 13, "percent_of_heat_capacity_that_carries_half_the_heat": 0.93}, "heat_carriers_along_the_worst_direction": {"median_speed_km_per_s": 1.6, "median_lifetime_ps": 16, "percent_of_heat_capacity_that_carries_half_the_heat": 0.66}, "frequency_below_which_heat_is_carried_cm-1": {"50%": 78, "90%": 177}, "percent_of_heat_by_frequency_cm-1": {"0 to 50": 27, "50 to 100": 39, "100 to 150": 20, "150 to 200": 6, "200 to 250": 3, "250 to 300": 2, "over 300": 3}, "percent_of_heat_by_branch": {"1": 21, "2": 22, "3": 34, "4": 12, "5": 1, "6": 1, "7 to 27": 9}, "modes_that_carry_the_most_heat": [{"branch": 3, "at": "q = (1/11, 0, 0)", "equivalent_wavevectors": 6, "frequency_cm-1": 46, "speed_km_per_s": 6.8, "lifetime_ps": 55, "percent_of_heat": 7.2}, {"branch": 3, "at": "q = (1/11, 0, 1/11)", "equivalent_wavevectors": 12, "frequency_cm-1": 52, "speed_km_per_s": 6.1, "lifetime_ps": 18, "percent_of_heat": 3.2}, {"branch": 1, "at": "q = (1/11, 0, 1/11)", "equivalent_wavevectors": 12, "frequency_cm-1": 28, "speed_km_per_s": 3.0, "lifetime_ps": 69, "percent_of_heat": 3.0}, {"branch": 2, "at": "q = (1/11, 0, 1/11)", "equivalent_wavevectors": 12, "frequency_cm-1": 29, "speed_km_per_s": 3.4, "lifetime_ps": 43, "percent_of_heat": 2.4}, {"branch": 3, "at": "q = (1/11, 1/11, 0)", "equivalent_wavevectors": 6, "frequency_cm-1": 78, "speed_km_per_s": 6.6, "lifetime_ps": 25, "percent_of_heat": 2.2}, {"branch": 2, "at": "q = (1/11, 0, 0)", "equivalent_wavevectors": 6, "frequency_cm-1": 24, "speed_km_per_s": 3.6, "lifetime_ps": 58, "percent_of_heat": 2.1}, {"branch": 3, "at": "q = (2/11, −1/11, 1/11)", "equivalent_wavevectors": 6, "frequency_cm-1": 78, "speed_km_per_s": 5.9, "lifetime_ps": 28, "percent_of_heat": 1.9}, {"branch": 3, "at": "q = (2/11, 0, 1/11)", "equivalent_wavevectors": 12, "frequency_cm-1": 92, "speed_km_per_s": 6.1, "lifetime_ps": 13, "percent_of_heat": 1.7}], "heat_capacity_weighted_anharmonic_linewidth_percent_of_frequency": 0.92, "cubic_forces_at_classical_thermal_displacements_percent_of_harmonic": 13, "four_phonon_percent_of_heat_carrying_phonons_scattering": 4, "tunnelling_percent_of_conductivity": 1}, "ground_state": {"method": "r²SCAN", "program": "dft", "energy_above_hull_meV_per_atom": 0, "magnetic_order": "none"}, "notes_on_the_results": {"notes": ["The conductivity would be 4% higher without four-phonon scattering, and unchanged in the relaxation-time approximation.", "Our own correction for the longest sound waves, which phono3py's mesh samples poorly, gives 10% of the conductivity.", "By the fitted force constants, the lowest optical mode at Γ is 129 cm⁻¹, moving the atoms mostly along c, with 52% of its kinetic energy on Sn, 36% on Te and 12% on O; and the lowest mode of the waves that double the cell, at L, is 70 cm⁻¹, with 41% of its kinetic energy on Sn, 22% on Te, 21% on Ca and 16% on O.", "A separate calculation of its harmonic spectrum, by frozen waves, found no imaginary mode at its own wavevectors."]}, "run_times": {"this_property": ["Drawing of randomly displaced supercells: 1 s on 4 vCPUs (Intel Xeon).", "r²SCAN single point, 148 runs: from 10 s (27 atoms, 9 k-points) to 40 s (45 atoms, 9 k-points) on 4 vCPUs, summing to 45 min.", "r²SCAN single point, 14 runs (45 atoms, 12 k-points): 10 to 13 s each on 16 vCPUs (AMD EPYC), summing to 2.6 min.", "r²SCAN DFPT permittivity and Born charges with their ground state (9 atoms, 96 k-points, further k-points of its own for the field's response): 21 s on 4 vCPUs (AMD EPYC).", "phono3py and FourPhonon, phonon Boltzmann transport with three-phonon scattering and randomly sampled four-phonon processes, after a fit of force constants to given forces (9 atoms, 1,331 three-phonon q-points): 4.3 min on 16 vCPUs (Intel Xeon).", "Together these used 4.8 vCPU-hours."]}}